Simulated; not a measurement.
{"series": "Ions by the loss of I from CH₄₋ₙIₙ, in the gas", "what_changes": "the number of H ligands that I replaces, n", "about": "These values are gathered from the members' own records, and the series may have further members that aren't given here. A pair of members is compared in the methods that have both. The methods disagree on it if two put it in opposite orders, each by more than any stated margin, and it's otherwise too close to tell if one is within that margin. Signs are counted likewise. A percentage is null where the mean size is within the margin. Agreement between methods doesn't show that they're right.", "quantities": [{"quantity": "the threshold at 0 K of dissociative attachment, with the electron on what is lost, in eV", "methods_and_checks": ["A threshold is the least energy that an electron has to bring for the parts at rest, with no barrier or resonance calculated, and a negative one means that the step gives out energy. Single points in PySCF, in a triple-zeta basis with diffuse functions (quadruple zeta for CCSD(T)), on ωB97X-D3(BJ) structures, with a shared spin–orbit shift and, unless the value is vertical, zero-point energy. A member may never have been made. Each ion has the lowest form that any start reached. Other isomers weren't searched for, and may lie lower. Thresholds of attachment aren't checked against measurements."], "members": [{"member": "e⁻ + CH3I → CH3 + I⁻", "ωB97M-V": -0.61, "PBE0-D3(BJ)": -0.6, "r²SCAN-D4": -0.79, "B2GP-PLYP-D3(BJ)": -0.64, "CCSD(T)": -0.63}, {"member": "e⁻ + CH2I2 → CH2I + I⁻", "ωB97M-V": -0.83, "PBE0-D3(BJ)": -0.84, "r²SCAN-D4": -1.03, "B2GP-PLYP-D3(BJ)": -0.79, "CCSD(T)": -0.83}, {"member": "e⁻ + CHI3 → CHI2 + I⁻", "ωB97M-V": -1.08, "PBE0-D3(BJ)": -1.12, "r²SCAN-D4": -1.31, "B2GP-PLYP-D3(BJ)": -0.98, "CCSD(T)": -1.08}, {"member": "e⁻ + CI4 → CI3 + I⁻", "ωB97M-V": -1.38, "PBE0-D3(BJ)": -1.47, "r²SCAN-D4": -1.68, "B2GP-PLYP-D3(BJ)": -1.25, "CCSD(T)": -1.39}], "agreement": {"margin": 0.05, "all methods": {"on_each_member's_sign": {"agree": 4, "disagree": 0}, "on_each_pair's_order": {"agree": 6, "disagree": 0}}, "PBE0-D3(BJ) against ωB97M-V": {"on_each_member's_sign": {"agree": 4, "disagree": 0}, "on_each_pair's_order": {"agree": 6, "disagree": 0}, "mean_difference": -0.0325, "mean_absolute_difference_as_percent_of_the_mean_size": 3.8, "mean_absolute_difference_in_changes_between_members_as_percent_of_their_mean_size": 12.9}, "r²SCAN-D4 against ωB97M-V": {"on_each_member's_sign": {"agree": 4, "disagree": 0}, "on_each_pair's_order": {"agree": 6, "disagree": 0}, "mean_difference": -0.228, "mean_absolute_difference_as_percent_of_the_mean_size": 23.3, "mean_absolute_difference_in_changes_between_members_as_percent_of_their_mean_size": 15.2}, "B2GP-PLYP-D3(BJ) against ωB97M-V": {"on_each_member's_sign": {"agree": 4, "disagree": 0}, "on_each_pair's_order": {"agree": 6, "disagree": 0}, "mean_difference": 0.06, "mean_absolute_difference_as_percent_of_the_mean_size": 7.7, "mean_absolute_difference_in_changes_between_members_as_percent_of_their_mean_size": 21.1}, "CCSD(T) against ωB97M-V": {"on_each_member's_sign": {"agree": 4, "disagree": 0}, "on_each_pair's_order": {"agree": 6, "disagree": 0}, "mean_difference": -0.0075, "mean_absolute_difference_as_percent_of_the_mean_size": 0.8, "mean_absolute_difference_in_changes_between_members_as_percent_of_their_mean_size": 2.7}}}, {"quantity": "the threshold at 0 K of dissociative ionisation, in eV", "methods_and_checks": ["A threshold is the least energy that an electron has to bring for the parts at rest, with no barrier or resonance calculated, and a negative one means that the step gives out energy. Single points in PySCF, in a triple-zeta basis with diffuse functions (quadruple zeta for CCSD(T)), on ωB97X-D3(BJ) structures, with a shared spin–orbit shift and, unless the value is vertical, zero-point energy. A member may never have been made. Each ion has the lowest form that any start reached. Other isomers weren't searched for, and may lie lower. The check that follows covers only the members that are marked as within it. On 16 measured thresholds of dissociative ionisation (of halomethanes, three hydrides and three carbonyls), ωB97M-V is off by a mean of 0.25 eV (2.1%), which passes the limit of 3% that was set beforehand, as do its trends."], "members": [{"member": "e⁻ + CH3I → CH3⁺ + I + 2 e⁻", "note": "It's within the check.", "ωB97M-V": 12.05, "PBE0-D3(BJ)": 12.36, "r²SCAN-D4": 12.37, "B2GP-PLYP-D3(BJ)": 12.05, "CCSD(T)": 12.12}, {"member": "e⁻ + CH2I2 → CH2I⁺ + I + 2 e⁻", "note": "It's within the check.", "ωB97M-V": 10.45, "PBE0-D3(BJ)": 10.59, "r²SCAN-D4": 10.5, "B2GP-PLYP-D3(BJ)": 10.42, "CCSD(T)": 10.36}, {"member": "e⁻ + CHI3 → CHI2⁺ + I + 2 e⁻", "note": "It's within the check.", "ωB97M-V": 9.66, "PBE0-D3(BJ)": 9.66, "r²SCAN-D4": 9.49, "B2GP-PLYP-D3(BJ)": 9.61, "CCSD(T)": 9.6}, {"member": "e⁻ + CI4 → CI3⁺ + I + 2 e⁻", "note": "It's within the check.", "ωB97M-V": 9.07, "PBE0-D3(BJ)": 8.99, "r²SCAN-D4": 8.76, "B2GP-PLYP-D3(BJ)": 9.01, "CCSD(T)": 9.01}], "agreement": {"margin": 0.05, "all methods": {"on_each_member's_sign": {"agree": 4, "disagree": 0}, "on_each_pair's_order": {"agree": 6, "disagree": 0}}, "PBE0-D3(BJ) against ωB97M-V": {"on_each_member's_sign": {"agree": 4, "disagree": 0}, "on_each_pair's_order": {"agree": 6, "disagree": 0}, "mean_difference": 0.0925, "mean_absolute_difference_as_percent_of_the_mean_size": 1.3, "mean_absolute_difference_in_changes_between_members_as_percent_of_their_mean_size": 13.5}, "r²SCAN-D4 against ωB97M-V": {"on_each_member's_sign": {"agree": 4, "disagree": 0}, "on_each_pair's_order": {"agree": 6, "disagree": 0}, "mean_difference": -0.0275, "mean_absolute_difference_as_percent_of_the_mean_size": 2.1, "mean_absolute_difference_in_changes_between_members_as_percent_of_their_mean_size": 21.7}, "B2GP-PLYP-D3(BJ) against ωB97M-V": {"on_each_member's_sign": {"agree": 4, "disagree": 0}, "on_each_pair's_order": {"agree": 6, "disagree": 0}, "mean_difference": -0.035, "mean_absolute_difference_as_percent_of_the_mean_size": 0.3, "mean_absolute_difference_in_changes_between_members_as_percent_of_their_mean_size": 2.1}, "CCSD(T) against ωB97M-V": {"on_each_member's_sign": {"agree": 4, "disagree": 0}, "on_each_pair's_order": {"agree": 6, "disagree": 0}, "mean_difference": -0.035, "mean_absolute_difference_as_percent_of_the_mean_size": 0.7, "mean_absolute_difference_in_changes_between_members_as_percent_of_their_mean_size": 4.9}}}, {"quantity": "the threshold at 0 K of dissociative attachment, with the electron on what remains, in eV", "methods_and_checks": ["A threshold is the least energy that an electron has to bring for the parts at rest, with no barrier or resonance calculated, and a negative one means that the step gives out energy. Single points in PySCF, in a triple-zeta basis with diffuse functions (quadruple zeta for CCSD(T)), on ωB97X-D3(BJ) structures, with a shared spin–orbit shift and, unless the value is vertical, zero-point energy. A member may never have been made. Each ion has the lowest form that any start reached. Other isomers weren't searched for, and may lie lower. Thresholds of attachment aren't checked against measurements."], "members": [{"member": "e⁻ + CH3I → CH3⁻ + I", "ωB97M-V": 2.26, "PBE0-D3(BJ)": 2.45, "r²SCAN-D4": 2.35, "B2GP-PLYP-D3(BJ)": 2.33, "CCSD(T)": 2.26}, {"member": "e⁻ + CH2I2 → CH2I⁻ + I", "ωB97M-V": 0.97, "PBE0-D3(BJ)": 1.15, "r²SCAN-D4": 1.04, "B2GP-PLYP-D3(BJ)": 1.11, "CCSD(T)": 0.98}, {"member": "e⁻ + CHI3 → CHI2⁻ + I", "ωB97M-V": -0.05, "PBE0-D3(BJ)": 0.07, "r²SCAN-D4": -0.1, "B2GP-PLYP-D3(BJ)": 0.1, "CCSD(T)": -0.07}, {"member": "e⁻ + CI4 → CI3⁻ + I", "ωB97M-V": -0.83, "PBE0-D3(BJ)": -0.82, "r²SCAN-D4": -1.08, "B2GP-PLYP-D3(BJ)": -0.71, "CCSD(T)": -0.92}], "agreement": {"margin": 0.05, "all methods": {"on_each_member's_sign": {"agree": 3, "disagree": 1}, "on_each_pair's_order": {"agree": 6, "disagree": 0}}, "PBE0-D3(BJ) against ωB97M-V": {"on_each_member's_sign": {"agree": 3, "disagree": 0, "too_close_to_tell": 1}, "on_each_pair's_order": {"agree": 6, "disagree": 0}, "mean_difference": 0.125, "mean_absolute_difference_as_percent_of_the_mean_size": 12.2, "mean_absolute_difference_in_changes_between_members_as_percent_of_their_mean_size": 5.8}, "r²SCAN-D4 against ωB97M-V": {"on_each_member's_sign": {"agree": 3, "disagree": 0, "too_close_to_tell": 1}, "on_each_pair's_order": {"agree": 6, "disagree": 0}, "mean_difference": -0.035, "mean_absolute_difference_as_percent_of_the_mean_size": 11.2, "mean_absolute_difference_in_changes_between_members_as_percent_of_their_mean_size": 11.1}, "B2GP-PLYP-D3(BJ) against ωB97M-V": {"on_each_member's_sign": {"agree": 3, "disagree": 0, "too_close_to_tell": 1}, "on_each_pair's_order": {"agree": 6, "disagree": 0}, "mean_difference": 0.12, "mean_absolute_difference_as_percent_of_the_mean_size": 11.7, "mean_absolute_difference_in_changes_between_members_as_percent_of_their_mean_size": 2.5}, "CCSD(T) against ωB97M-V": {"on_each_member's_sign": {"agree": 3, "disagree": 0, "too_close_to_tell": 1}, "on_each_pair's_order": {"agree": 6, "disagree": 0}, "mean_difference": -0.025, "mean_absolute_difference_as_percent_of_the_mean_size": 2.9, "mean_absolute_difference_in_changes_between_members_as_percent_of_their_mean_size": 3.1}}}]}